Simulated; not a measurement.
{"formula": "Zr3Cu3Al2", "space_group": "P-62m", "property": "orbital make-up of the electronic states", "method": {"name": "r²SCAN, with Löwdin's projections of the states", "program": "our DFT code", "known_error": "In our tests on 61 crystals, our DFT code and VASP agreed within 0.05 eV on a centre and 1 point on a share nine times in ten, but another choice of orbitals often changes a share by 10 to 60% of itself, and typically moves a centre by 0.1 eV, or by 0.3 for an early metal's d and 0.7 for a metal's p."}, "notes": ["Our DFT code projects the states on free atoms' orbitals, made orthogonal by Löwdin's method, and our own script averages over energy, so counts and shares are approximate.", "A shell's centre is the mean energy of the middle 80% of its filled states, over all its element's atoms, and its marks are the means around their 10% and 90% points. Its count includes its share of the bonds, so a formally empty shell has one too.", "Energies are from the Fermi level, and states are counted down to −12 eV, or −17 for Zr 4d and Al 3p. A shell may have gaps between its marks, so its centre is a mean and needn't be a level. Weight in a distant band can pull a mark far out, and the centre too.", "Densities of states are of both spins, and are converged to about 5%, except beside narrow peaks and in dips. Those at the Fermi level are averaged over about 0.1 eV, so beside a steep edge they take in its tail.", "The rest of the states lies in shells that aren't named, such as most elements' outer s, or in no orbital, as between the atoms. Most metals' empty p shells aren't projected on, so their neighbours' counts and shares take in part of that weight."], "values": {"filled_shells": {"Zr 4d": {"electrons_per_atom": 3.1, "centre_eV": -1.46, "lower_mark_eV": -4.5, "upper_mark_eV": -0.2}, "Cu 3d": {"electrons_per_atom": 9.6, "centre_eV": -3.27, "lower_mark_eV": -4.0, "upper_mark_eV": -2.4}, "Al 3p": {"electrons_per_atom": 2.5, "centre_eV": -2.39, "lower_mark_eV": -5.5, "upper_mark_eV": -0.4}}, "states_at_the_fermi_level_per_eV_per_atom": 0.8, "mean_states_per_eV_per_atom_in_ranges_from_the_fermi_level": {"−1.5 to 0 eV": 0.85, "−0.3 to 0 eV": 1.2, "0 to 0.3 eV": 0.51, "0 to 1.5 eV": 0.41}, "shares_at_the_fermi_level_percent": {"Zr 4d": 60, "Al 3p": 14, "Cu 3d": 6, "the rest": 19}, "states_at_the_fermi_level_per_eV_per_atom_of_its_element": {"Zr 4d": 1.29, "Cu 3d": 0.13, "Al 3p": 0.46}}, "structure": {"cell": {"a": 6.091, "c": 4.258}, "sites": [["Zr", "3f", 0.3584, 0, 0], ["Cu", "3g", 0.7694, 0, 0.5], ["Al", "2d", "1/3", "2/3", 0.5]], "relaxed_in": "r²SCAN", "starting_structure": "a calculated one from the Alexandria database"}, "ground_state": {"method": "r²SCAN", "program": "our DFT code", "energy_above_hull_meV_per_atom": 107, "magnetic_order": "none"}, "notes_on_the_results": {"notes": ["Within 1.5 eV of the Fermi level the density of states, per eV and atom and averaged over about 0.1 eV, is highest (1.39) at −0.25 eV. It stays above half of that from −1.03 to +0.08 eV. Within 1.5 eV of the Fermi level it is lowest (0.30) at +0.95 eV."]}, "run_times": {"this_property": ["Our DFT code, r²SCAN single point with density of states (8 atoms, 392 k-points, 2,704-point k-mesh for the density of states): 2.1 min on 4 vCPUs (Intel Xeon)."]}}